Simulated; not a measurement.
{"fragment": "P2", "formula": "P2", "face": "Mo(110)", "about": "Part of a survey of atoms and small clusters of C, B, Si and P, some with N or O, which a precursor or co-reactant might leave in the thermal atomic layer deposition of Mo on itself. The slab was cut from the crystal at rev-vdW-DF2's lattice (a = 3.149 Å), and is 6.7 Å thick, with its lowest 50% of atoms held. In rev-vdW-DF2's tests of this slab with Cl, CO and an adatom, a finer k-mesh than the energies' moved an energy of adsorption by up to 0.03 eV (1.5%), a wider cell (where the site was the same) by 0.02 eV (0.8%), and more held layers by 0.02 eV (0.9%), where the percentages are of those energies' mean size. ", "method": "Plane-wave PAW DFT. rev-vdW-DF2 made the structures and vibrations, from starts that learned potentials proposed, and r²SCAN+rVV10, optB88-vdW and RPBE are single points on those structures. optB88-vdW is close kin to rev-vdW-DF2, so their agreement shows little, and RPBE has no dispersion, so it binds large fragments too weakly. A star marks what is adsorbed. Each fragment is alone in its cell on a clean face, where a film that grows is crowded and rough. Energies are electronic, with no zero-point energy unless they say so. The slab is Mo64, with its lowest 32 atoms held, in a cell of 1.12 nm² by 22.5 Å, with a dipole correction. Its k-mesh is 2×2 shifted for structures and 3×3 for energies, which are extrapolated from a Gaussian smearing of 0.2 eV. Each energy had a search for lower electronic states. rev-vdW-DF2's also tested for a magnet, and the other methods have spin only where it found one. Free molecules and solids were relaxed in rev-vdW-DF2 too, in cells and meshes of their own, and each method has one cutoff for them and the slab. Atoms count as bonded within 1.22 times the sum of their covalent radii plus 0.1 Å, and hollows of different stacking aren't told apart. Wavenumbers are with the slab held still, so by the reduced mass the stretch of a bond to one of its atoms is too low, by up to about half where that atom is much the lighter.", "search": "The learned potential PET-MAD relaxed 40 starts, which were made by docking it at random sites. It then tried 16 changes to the lowest. Another learned potential relaxed 48 more starts. DFT relaxed 2 of the proposed structures. Its state came from none of those searches' starts, but from a second search or a saddle's descent.", "known_errors": ["Against 9 binding energies of H, O and small molecules on Ru, Rh and Ir, derived from measurements, the mean absolute error was 0.33 eV (29% of the mean size) in rev-vdW-DF2, 0.49 (43%) in r²SCAN+rVV10, 0.33 (29%) in optB88-vdW and 0.29 (25%) in RPBE. In rev-vdW-DF2, all of them were too strong. RPBE's error is mostly that of NH₃ and two alkanes, which it binds too weakly or not at all. In rev-vdW-DF2, 7 differences between them of over 0.2 eV (0.61 on average) were 25% off, and 100% had the right sign. So rev-vdW-DF2 missed our pass mark (0.2 eV and 25%, with differences under 50% off and 85% right in sign). Trends between faces are barely tested. No measured case had a halogen, a precursor or a large ligand, or was on Mo or a compound.", "No measured case had B, Si, P, a bare cluster or a C–C scission, and the error in an energy of formation grows with each atom.", "A random 75 early fragments were searched again, about three times as hard and from another seed. In rev-vdW-DF2 that found a state over 0.1 eV lower (3% of a mean formation energy) in 6 of them, by at most 0.8 eV. The larger ones among them had had about 50 to 65 starts on PET-MAD, where later ones have 112."], "first_starts_that_became_something_else_on_PET-MAD": {"2 P*": 35}, "formation_energy_eV": {"reaction": "2 PH3(g) → P2* + 3 H2(g)", "rev-vdW-DF2": -3.46, "r²SCAN+rVV10": -3.58, "optB88-vdW": -3.36, "RPBE": -2.73, "range": "0.85 eV, 26% of their mean size (0.22 eV without RPBE)", "signs": "agree"}, "formation_energy_per_atom_eV": {"rev-vdW-DF2": -1.73, "r²SCAN+rVV10": -1.79, "optB88-vdW": -1.68, "RPBE": -1.37}, "in_rev-vdW-DF2": {"bonded": "P to 3 Mo (×2)", "bonds_to_the_slab_Å": {"P1–Mo(s)": [2.42, 2.44, 2.99], "P2–Mo(s)": [2.42, 2.44, 2.95]}, "own_bonds_Å": {"P1–P2": 2.25}, "bader_charge_e": -0.95, "bader_charges_e": {"P1": -0.47, "P2": -0.48}, "work_function_eV": {"clean": 4.84, "with_it": 5.0}, "d_band_centre_of_the_bonded_atoms_when_clean_eV": -0.21, "largest_move_of_a_slab_atom_Å": 0.12, "wavenumbers_cm-1": "26i 155 213 296 300 345", "structure_Å": "P1 0.00 0.00 1.99; P2 1.12 -1.96 1.98; Mo(s) -0.38 -2.28 0.09; Mo(s) -1.38 0.31 0.02; Mo(s) 1.50 0.28 0.09; Mo(s) 2.49 -2.31 0.02"}, "doubts": ["Some of these results are doubtful; see the notes after them."], "notes_on_the_results": {"doubts": ["In DFT 1 of its 2 starts didn't stay whole, and the lowest of those became 2 P*, so this minimum may be a high and short-lived one, whose energy is no guide to how strongly the face binds it."]}, "run_times": ["a search for a fragment's poses with the learned potential PET-MAD (66 atoms): 71 s on 16 vCPUs (AMD EPYC).", "relaxations with a learned potential, and not DFT (66 atoms): 6 s on one shared H100.", "rev-vdW-DF2 relaxation of a slab, 3 runs (64 to 66 atoms): 23 to 88 s each on 16 vCPUs (AMD EPYC).", "rev-vdW-DF2 single point on a slab, with a search for lower electronic states, 3 runs (64 to 66 atoms): 19 to 798 s each on 16 vCPUs (AMD EPYC, Intel Xeon).", "r²SCAN+rVV10 single point on a slab, with a search for lower electronic states, 2 runs (64 to 66 atoms): 123 to 138 s each on 16 vCPUs (AMD EPYC).", "optB88-vdW single point on a slab, with a search for lower electronic states, 2 runs (64 to 66 atoms): 37 to 45 s each on 16 vCPUs (AMD EPYC).", "RPBE single point on a slab, with a search for lower electronic states, 2 runs (64 to 66 atoms): 32 to 123 s each on 16 vCPUs (AMD EPYC, Intel Xeon).", "rev-vdW-DF2 force constants of an adsorbate by finite differences in the DFT code (66 atoms): 216 s on 16 vCPUs (Intel Xeon)."]}